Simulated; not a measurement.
{"defect": "a regular Si atom, as a place where a carrier may trap itself", "place": "5.3 Å into the amorphous SiO₂ from interface 2, the C face, (000-1), of 4H-SiC under SiO₂", "stack": "SiO₂ on the polar faces of 4H-SiC", "series": ["regular sites of one stack as traps, in a stack of SiO₂ on the polar faces of 4H-SiC"], "model": "The clean cell has 282 atoms and is 11.1 × 11.1 Å in the plane. It repeats 15 Å of 4H-SiC and 11 Å of amorphous SiO₂, with no vacuum. In the plane the 4H-SiC has r²SCAN's lattice constant (a = 3.078 Å). The film is one small, fully bonded network of about 2.2 g/cm³, which stands in for the glass. Interface 1 has 11 Si–O bonds to the film, with one C adatom on three Si. Interface 2 has eight C–Si and three C–O bonds to the film. The cell is one of 48 networks that were annealed by switching bonds under a model of springs, with eight H atoms on chosen sorts of site. The learned potential PET-MAD relaxed the lowest, and r²SCAN chose among eight for a low energy, a clean gap, a small field in the channel and a usual density. The cell was aged until 47 anneals and pushes with PET-MAD proposed nothing that r²SCAN put 0.01 eV lower. r²SCAN then relaxed its atoms and its period. A real interface has many local structures, and this is only one.", "method": "Plane-wave PAW DFT in our DFT code, with waves that fade out about a cutoff of 510 eV and end at 561, the one k-point (¼, ¼, ¼) and 0.01 eV of Gaussian smearing. The meta-GGA r²SCAN and the screened hybrid HSE06 each relaxed all the atoms, at a fixed lattice. The learned potential PET-MAD, which knows no charge, relaxed 40 starts near this site and proposed 8 forms. Rough neutral single points, and then the relaxed states' orbitals, suggested which charges could be stable with the Fermi level between about -1.6 and 4.7 eV on HSE06's scale below. No charge past ±4 was tried, nor past ±2 in a cell that differs from the clean one only by an O atom or an added H. r²SCAN relaxed the likeliest forms, and some that were built by rule, with the charge 0 or −1. In each charge that it held, it also relaxed any new form among the lowest two that another learned potential found from those forms and 32 or more distortions. That search had two rounds, whose starts and forms are counted together, repeats included. The second had more and other distortions, and handed up to twice as many forms to r²SCAN. HSE06 relaxed the lowest of them and further starts, with the charge 0 or −1. Each charge's lowest state was then solved again, in every functional, with a free spin and a search for lower electronic states. A charge counts only if it stays at the defect. Its periodic images are removed by this study's own solution of Komsa and Pasquarello's model, with a Gaussian charge and a fitted dipole between layers of calculated permittivity, lined up at the far atoms. As a check, HSE06 relaxed each state again in a cell of twice the area, without that search. A layer's band edges are calculated apart, in the same functional on a k-mesh, and lined up by the potential at its inner atoms. They are the bulk material's, and lack a thin layer's confinement, though a monolayer's are those of the lone sheet. A crystal's have r²SCAN's shift from spin–orbit coupling, which nothing else has, and a glass's lie in the tails of its bands. No energy has vibrations or temperature.", "known_errors": "Against 10 measured levels of dangling bonds at Si and SiC under SiO₂, HSE06 was 0.58 eV off on average (28% of the gap). That failed our check, as it did no better between like cases than predicting no change. On Si its +1/0 levels were on average 0.31 eV too low (28%), and its 0/−1 levels 0.13 eV too high (12%). On SiC those of a C adatom over a second-layer C, which may not be the measured centre, were 2.01 eV too high (62%). On the hollow site, which was tried afterwards, its +1/0 level was 0.43 eV too low (13%), and its 0/−1 level 0.92 eV too high (28%). Against 46 measured levels of main-group defects in bulk crystals, placed in the middle of such stacks' channels, HSE06 gave a value for 43, and was 0.13 eV off on average (7% of the gap). That missed our marks, but beat predicting no change between like cases. Against 24 measured levels of transition metals placed likewise, HSE06 was 0.18 eV off on average (13% of the gap). That passed our check. Against 9 measured levels in insulators, which are less surely assigned, HSE06 gave a value for 7, and was 0.54 eV off on average (8% of the insulator's calculated gap), mostly too low. That missed our marks, but beat predicting no change between like cases. Against 36 measured valence offsets at insulators, HSE06 was 0.73 eV off on average (36% of their size), mostly too low. That missed our marks, but beat predicting no change between like cases. HSE06's isotropic hyperfine couplings were a median of 22% from 9 measured ones. That missed our marks, but beat predicting no change between like cases. This stack's HSE06 barrier for holes from 4H-SiC into amorphous SiO₂, at its (0001) face, is 0.64 eV (23%) under the median of 4 laboratories' measurements, which span 1.1 eV. This stack's HSE06 barrier for electrons from the valence edge of 4H-SiC into amorphous SiO₂, at its (0001) face, is 0.72 eV (12%) under one laboratory's measurement. A 4×4 k-mesh moved r²SCAN's formation energies of seven defects by up to 0.03 eV (about 1%) in a stack on Si that is 12 Å wide, and a Si vacancy's by 0.18 eV (about 5%) in one of 11 Å. The search for forms had one round unless the method says two, and it can miss a lower one, above all in a glass. After one round, a harder search put some charge over 0.1 eV lower in r²SCAN in 18 of 70 random defects, by 0.55 eV on average (19% of those formation energies) and up to 1.3. After two, a third round did so in 8 of 50 others, by 0.47 eV on average (23% of those formation energies) and up to 1.0. A state with fewer than two unpaired electrons had our DFT code's light search for lower electronic states, and its standard one lowered none of 180 such states. In 139 defects, VASP's r²SCAN levels on the same structures differed by 0.02 eV on average (0.8% of the first layer's HSE06 gap).", "notes": ["The clean stack has this site as it stands, so the formation energies are only those of charging or reshaping it.", "None of the other charges that were tried gave HSE06 a deep level in that range. This cell can't show a shallow level.", "The defect may have further levels in its own layer's wider gap, since a charge whose orbital lies in the bands of 4H-SiC can't be kept on it here."], "conventions": "Edges, levels and orbitals count from each functional's own valence edge of 4H-SiC, where that layer comes nearest to the defect. A formation energy has the Fermi level there. Atoms keep their numbers in the clean stack. The near atoms' places count from the defect's centre, with z across the layers. Each is at its periodic image nearest that, so a bond may cross the cell's edge. An IAO charge is an atom's charge in our DFT code's intrinsic atomic orbitals.", "the_site_in_the_clean_stack_in_HSE06": {"atoms": [{"atom": "Si197", "bonds_angstrom": ["O 1.603", "O 1.606", "O 1.620", "O 1.633"], "bond_angles_degrees": [101.1, 102.9, 105.3, 107.0, 116.7, 124.6], "iao_charge": 1.84}]}, "band_edges_eV": {"HSE06": {"4H-SiC": {"valence": 0.0, "conduction": 3.13}, "amorphous SiO₂": {"valence": -2.15, "conduction": 5.32}}, "HISS": {"4H-SiC": {"valence": 0.0, "conduction": 3.67}, "amorphous SiO₂": {"valence": -2.5, "conduction": 6.04}}, "TASK": {"4H-SiC": {"valence": 0.0, "conduction": 2.96}, "amorphous SiO₂": {"valence": -1.94, "conduction": 6.56}}, "r²SCAN": {"4H-SiC": {"valence": 0.0, "conduction": 2.6}, "amorphous SiO₂": {"valence": -1.74, "conduction": 4.63}}, "G₀W₀ from HSE06, in the bulk crystal, on HSE06's scale, with no like correction to the defect's levels": {"known_error": "G₀W₀'s edges aren't shown to be better than the hybrids'. It has no vertex terms or vibrations, its gap of Si is 1.41 eV, or 26% over the 1.12 measured at room temperature, and a start from r²SCAN made seven crystals' gaps 6 to 15% narrower.", "4H-SiC": {"valence": -0.68, "conduction": 3.01}}}, "lowest held charges as the Fermi level rises through the gap of 4H-SiC": {"HSE06": ["0"], "HISS": ["0"], "TASK": ["0"], "r²SCAN": ["0"]}, "charge_states": [{"charge": "0", "formation_energy_eV": {"HSE06": 0.0, "HISS": 0.0, "r²SCAN": 0.0}, "in_HSE06": {"net_spin_moment_mu_B": 0, "atoms": [{"atom": "Si197", "bonds_angstrom": {"O254": 1.603, "O272": 1.606, "O252": 1.621, "O239": 1.633}, "bond_angles_degrees": [101.1, 102.9, 105.3, 106.9, 116.7, 124.6], "iao_charge": 1.84, "iao_charge_in_the_clean_stack": 1.84}], "largest_move_of_a_host_atom_angstrom": {"within 5 Å": 0.0, "beyond": 0.01}, "included_correction_for_periodic_images_eV": 0.0, "near_atoms_angstrom": {"Si197": [0.0, 0.0, 0.0], "O254": [0.8, -1.21, -0.68], "O272": [0.47, 1.49, -0.39], "O252": [0.46, -0.08, 1.55], "O239": [-1.55, -0.11, -0.51], "Si210": [1.57, 0.76, 2.4], "Si199": [0.06, 2.54, -1.53], "Si218": [1.52, -1.7, -2.03], "Si217": [-2.58, -0.45, -1.73], "O232": [0.4, 1.78, -2.93], "O250": [2.0, -0.36, -2.81], "O240": [2.87, 1.26, 1.54], "O280": [-1.5, 2.93, -1.4], "O236": [-1.98, -1.67, -2.61], "O263": [0.74, 1.89, 3.18], "O235": [0.47, -2.58, -2.87], "Si215": [1.73, 1.07, -3.52]}}, "change of HSE06's formation energy in a cell of twice the area, eV": 0.0}], "HSE06's levels beyond that range, without the electronic search, eV": {"0/−1": 5.35}, "charges_tried_and_not_held": {"r²SCAN": {"−1": "an electron lay in the stack's own empty states, wholly or in part"}}, "run_times": ["r²SCAN relaxation in our DFT code, 3 runs (282 atoms): 48 to 333 s each on 16 vCPUs (AMD EPYC).", "search of the defect's forms with the learned potential PET-MAD, 2 runs (282 atoms): 253 to 318 s each on 16 vCPUs (AMD EPYC).", "r²SCAN single point with a search for lower states in our DFT code, 2 runs (282 atoms): 88 to 100 s each on 16 vCPUs (AMD EPYC).", "r²SCAN rough single points on the proposed forms in our DFT code (282 atoms): 81 s on 16 vCPUs (AMD EPYC).", "relaxations with a learned potential, and not DFT, 2 runs (282 atoms): 4 to 14 s each on one shared H100.", "r²SCAN relaxation in our DFT code, 2 runs (282 atoms): 11 to 13 s each on one H100.", "HSE06 relaxation in our DFT code, 3 runs (282 atoms): 164 to 1,724 s each on 16 vCPUs (AMD EPYC).", "HSE06 single point with a search for lower states in our DFT code, 2 runs (282 atoms): 28 to 29 s each on one H200.", "HISS single point with a search for lower states in our DFT code (282 atoms): 56 s on one H100.", "HISS single point with a search for lower states in our DFT code (282 atoms): 53 s on one H200.", "TASK single point with a search for lower states in our DFT code, 2 runs (282 atoms): 84 to 102 s each on 16 vCPUs (AMD EPYC).", "HSE06 relaxation in our DFT code, 2 runs (564 atoms): 27 to 32 s each on one H200."]}